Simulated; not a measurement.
{"formula": "RbCuICl6", "space_group": "C2", "property": "relaxed structure and formation energy", "method": {"name": "r²SCAN+rVV10", "program": "dft"}, "notes": ["The values with spin–orbit coupling rest on a further run, with no atom moved and the spins started along c. All the others leave it out.", "The hull is built from a list of measured and predicted phases of these elements, in the same method. Most of those were relaxed by a learned potential and then loosely by DFT, which in a few left the potential's cell as it was.", "In our tests the cohesive energies of 22 transition metals missed by 0.4 eV per atom on average, and a compound carries its elements' errors in proportion.", "A label such as Cl1 counts that element's sites, in the structure's order.", "The formation energy is relative to bcc Rb, fcc Cu, solid I₂ and Cl₂ molecules.", "Our list of phases has no other structure of this formula, so none was compared.", "Its gap is called direct or indirect in the zone of the magnetic cell, which is twice as large as the crystal's primitive cell and folds its bands.", "Without a U, the gap in r²SCAN+rVV10 of a compound with moments on an open d shell can be several times too narrow.", "r²SCAN+rVV10 can choose the wrong magnetic order, or give one to a crystal that really has none."], "caution": "Some of these results are doubtful; see the notes after them.", "structure": {"cell": {"a": 10.702, "b": 10.909, "c": 4.839, "beta": 104.35}, "sites": [["Rb", "2a", 0, 0, 0], ["Cu", "2b", 0, 0.7261, 0.5], ["I", "2b", 0, 0.3881, 0.5], ["Cl", "4c", 0.1307, 0.5772, 0.7695], ["Cl", "4c", 0.1391, 0.2367, 0.7902], ["Cl", "4c", 0.1552, 0.8647, 0.5919]], "relaxed_in": "r²SCAN+rVV10", "before_relaxation": {"source": "a calculated one from the Alexandria database", "space_group": "C2", "cell": {"a": 12.105, "b": 11.063, "c": 5.072, "beta": 105.24}, "sites": [["Rb", "2a", 0, 0, 0], ["Cu", "2b", 0, 0.7258, 0.5], ["I", "2b", 0, 0.3906, 0.5], ["Cl", "4c", 0.1197, 0.576, 0.7476], ["Cl", "4c", 0.131, 0.2402, 0.7736], ["Cl", "4c", 0.139, 0.8626, 0.5899]]}}, "values": {"formation_energy_eV_per_atom": -0.889, "energy_above_hull_meV_per_atom": 91, "cohesive_energy_eV_per_atom": 2.48, "band_gap_eV": 1.21, "gap_is_direct": false, "least_direct_gap_eV": 1.29, "density_g_per_cm3": 2.96, "volume_Å3_per_atom": 30.41, "magnetic_order": "antiferromagnetic", "kind_of_order_is_decided_in_this_method": false, "net_moment_μB_per_formula_unit": 0.0, "formation_energy_with_spin_orbit_eV_per_atom": -0.891, "band_gap_with_spin_orbit_eV": 1.2, "dimensions_of_bonding": 3, "is_polar": true, "nearest_neighbours_Å": {"Cu–Cl": 2.21, "I–Cl": 2.42, "Rb–Cl": 3.23}, "neighbours": {"Rb": "8 Cl (6 at 3.23 to 3.28 and 2 at 3.92 Å) and 2 Cu at 3.84 Å [2 more Cl at 4.55 Å]", "Cu": "4 Cl (2 at 2.21 and 2 at 2.32 Å) [CuCl₄, with angles of 91, 93, 94 and 156°]", "I": "4 Cl (2 at 2.42 and 2 at 2.65 Å) [ICl₄ square, angles 78 to 94°]", "Cl1": "1 Cu at 2.32 Å, 1 I at 2.65 Å (Cu–Cl–I 96°) and 1 Rb at 3.92 Å", "Cl2": "1 I at 2.42 Å and 1 Rb at 3.27 Å", "Cl3": "1 Cu at 2.21 Å and 2 Rb at 3.23 and 3.28 Å"}, "lowest_mixture_of_other_formulas": [{"formula": "RbICl4", "space_group": "C2/c", "share_of_atoms": 0.667, "formation_energy_eV_per_atom": -1.069, "structure_is_from": "Alexandria"}, {"formula": "CuCl2", "space_group": "C2/m", "share_of_atoms": 0.333, "formation_energy_eV_per_atom": -0.804, "structure_is_from": "the Materials Project"}], "energy_above_that_mixture_meV_per_atom": 91}, "notes_on_the_results": {"notes": ["DFT reaches this structure both by itself and after a learned potential has taken the relaxation's first steps. No distortion of lower symmetry was looked for, except any that an order of spins or orbitals brings, so the crystal may be unstable against one.", "The lowest orders that were compared lie within 1 meV per magnetic atom of each other, so in this method the crystal would order only below about 10 K, if at all, unless other pairs of spins couple more strongly.", "Through its 4 Cl, Cu shares an edge with 1 I. Through its 4 Cl, I shares an edge with 1 Cu. That count leaves out Rb.", "The crystal's strongest bonds, judged by their lengths, formed layers before its relaxation, and now form a three-dimensional network. A bond that joins them, Rb–Cl, has shortened from 4.52 to 3.92 Å.", "The magnetic order is undecided, since the lowest states are too close to rank with confidence.", "The gap depends on the order: in r²SCAN+rVV10 and on the same k-points, another state, with a net moment of 1.0 μB per formula unit, has a gap that is 0.10 eV narrower."], "on_the_method": {"known_error": "On compounds with a large volume per atom in our tests, it missed measured formation enthalpies by 0.06 eV per atom and volumes by 1.7% on average. Its competing phases and elements may have used any of our builds. Put on one zero, their energies agreed within 0.13 meV per atom in nine of ten, but about one magnetic run in fifty ended in another state."}}, "run_times": {"relaxation_and_ground_state": ["The learned potential PET-MAD, first guess at the structure, which DFT may not use (9 atoms): 14 s on 4 vCPUs (AMD EPYC).", "r²SCAN+rVV10 single point, 9 runs: from 13 s (9 atoms, 24 k-points, light settings) to 33 s (18 atoms, 12 k-points, spin-polarised, light settings) on 4 vCPUs (Intel Xeon), summing to 3.5 min.", "r²SCAN+rVV10 single point, 9 runs (spin-polarised, light settings): from 5 s (9 atoms, 72 k-points) to 31 s (18 atoms, 40 k-points) on 16 vCPUs, summing to 2.3 min.", "r²SCAN+rVV10 relaxation, 7 runs (spin-polarised): from 9 s (9 atoms, 24 k-points, 2 steps) to 59 s (18 atoms, 80 k-points, 2 steps) on 16 vCPUs, summing to 3.2 min.", "r²SCAN+rVV10 single point with band energies, 3 runs (18 atoms, spin-polarised): from 22 s (12 k-points, bands at 13 k-points) to 3.1 min (80 k-points, bands at 76 k-points) on 16 vCPUs (Intel Xeon), summing to 5.1 min.", "r²SCAN+rVV10+SOC single point with band energies (18 atoms, 12 k-points, bands at 13 k-points): 63 s on 16 vCPUs (Intel Xeon).", "Together these used 3.3 vCPU-hours."]}}